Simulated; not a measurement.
{"formula": "Y2OS2", "space_group": "P2_1/c", "property": "point defect", "of": {"defect": "interstitial Y"}, "method": {"name": "r²SCAN supercell at one k-point, searched from several starting structures in PBEsol, relaxed in VASP, given its energies by single points in our DFT code, corrected for its size, and set against HSE06's band edges", "program": "VASP 6.6.1 for the supercells' structures, with our DFT code for their energies, our DFT code for the band edges and the permittivity, and pydefect 0.10.1 for the correction", "known_error": "This sort of defect wasn't checked systematically, but donors' levels deeper than 0.1 eV were 0.4 eV from measured ones on average, and anion vacancies' 0.6 eV; formation energies were 0.5 eV off for Schottky and Frenkel pairs, nearly all in halides, and a like calculation of neutral oxygen vacancies was 0.8 eV off. All those tests but the oxygen vacancies' had VASP's energies for the supercells, and not our DFT code's. The cells weren't relaxed again in our DFT code, which would usually change the energies only slightly. A capture's relaxation and emission peak are more sensitive to that."}, "notes": ["Charges from +3 to −1 were calculated, in a supercell of 60 atoms whose images lie 9.7 Å apart. There, at one mean-value k-point, away from Γ, VASP relaxed 16 defect structures with PBEsol, and then, with r²SCAN, the best at each charge that the defect held. A relaxation stops, often at its first step in the second functional, once it is predicted to gain under 4 meV more in the first or 8 meV in the second, and that gain is counted. One that runs out of steps may have up to 50 meV left. The size correction (after Kumagai and Oba) uses a static permittivity of 15.8 to 17.3 by axis.", "The remaining notes are on the crystal's structure and ground state.", "The gap in r²SCAN is typically 20 to 30% too narrow, by our tests."], "caution": "Some of these results are doubtful; see the notes after them.", "structure": {"cell": {"a": 8.282, "b": 6.89, "c": 6.866, "beta": 99.48}, "sites": [["Y", "4e", 0.0757, 0.1444, 0.3217], ["Y", "4e", 0.3612, 0.5541, 0.2497], ["O", "4e", 0.1166, 0.0872, 0.6494], ["S", "4e", 0.1801, 0.6335, 0.5758], ["S", "4e", 0.4241, 0.2234, 0.4694]], "relaxed_in": "r²SCAN", "starting_structure": "a measured one from the Crystallography Open Database"}, "values": {"host_band_gap_eV": 3.58, "stable_charges": [3, 2, 1, 0], "further_charges_may_be_stable": true, "transition_levels": [{"charges": "+3/+2", "above_valence_band_eV": 1.76, "below_conduction_band_eV": 1.82}, {"charges": "+2/+1", "above_valence_band_eV": 2.58, "below_conduction_band_eV": 1.0}, {"charges": "+1/0", "above_valence_band_eV": null, "below_conduction_band_eV": null}], "formation_energy_with_fermi_level_at_valence_band_top_eV": {"+3": -1.03, "+2": 0.73, "+1": 3.31, "0": 6.25}, "formation_energy_with_fermi_level_in_mid_gap_eV": 4.31, "growth_for_these_energies": {"favours_the_defect": "most", "chemical_potentials_from_elements_at_0_K_eV": {"Y": -1.98}, "in_equilibrium_with": ["the phases into which the crystal would decompose, in its place", "solid Y₂S₃ (structure by analogy)", "solid Y₃S₄ (structure by analogy)"]}, "opposite_growth": {"chemical_potentials_from_elements_at_0_K_eV": {"Y": -6.02}, "in_equilibrium_with": ["the phases into which the crystal would decompose, in its place", "elemental S", "solid Y₂S₃ (structure by analogy)"], "adds_to_formation_energy_eV": 4.04}, "unpaired_electrons": {"+3": 0, "+2": 1, "+1": null, "0": null}, "capture_of_a_carrier": {"charge_before": 3, "captures": "electron", "zero_phonon_line_eV": 1.82, "relaxation_energy_eV": 0.76, "mean_phonon_energy_meV": null, "huang_rhys_factor": null, "classical_barrier_to_nonradiative_capture_eV": null, "emission_peak_if_radiative_eV": 1.06, "emission_width_at_300_K_eV": 0.48}}, "ground_state": {"method": "r²SCAN", "program": "our DFT code", "energy_above_hull_meV_per_atom": 11, "magnetic_order": "none"}, "notes_on_the_results": {"notes": ["Aligned by the mean electrostatic potential, HSE06's valence-band top lies 0.43 eV below r²SCAN's, and its conduction-band bottom 0.19 eV above r²SCAN's, whose gap is 2.97 eV with the supercell's settings. Unless it is said below, a deep level stays put while those edges move, so its depth changes by that edge's shift.", "The formation energies and levels are from single points in our DFT code with r²SCAN, at the same k-point, on the structures that VASP relaxed: the perfect cell's and the defect's at charges of +3, +2, +1, 0 and −1. The elements' energies are our DFT code's too, as the chemical potentials are. The structures, the spins, the orbitals that decide which states count and the relaxation that follows a capture are VASP's. So are r²SCAN's own gap and band edges above.", "At a charge of +3, it has 1 O at 2.25 Å and 4 S at 2.51 to 2.64 Å, and one Y atom has moved 0.8 Å away from it. At a charge of +2, with one unpaired electron and 78% of the atoms' spin on two Y, it has 5 S at 2.48 to 2.80 Å and 1 Y at 2.82 Å, and one Y atom has moved 0.9 Å away from it. At a charge of +1, it has 5 S at 2.49 to 2.86 Å and 1 Y at 2.84 Å, and one Y atom has moved 0.9 Å away from it. At a charge of 0, with three unpaired electrons and 50% of the atoms' spin on two Y, it has 5 S at 2.53 to 2.78 Å and 1 Y at 2.83 Å, and one Y atom has moved 0.9 Å away from it. At a charge of −1, it has 5 S at 2.58 to 3.13 Å and 2 Y at 2.98 to 3.10 Å, and one S atom has moved 1.0 Å away from it.", "These energies put the crystal 11 meV per atom above its competing phases of other formulas, which is within the functional's error, so it is taken as level with them, which narrows the chemical potentials' range or fixes them. From its element at 0 K, whatever else that would form, it costs 1.98 eV less.", "At a charge of +3 the defect can capture an electron from the conduction-band bottom, which frees 1.82 eV. The atoms then rearrange, by 43.9 amu^½ Å in mass-weighted distance, and give 0.76 eV to phonons, so the emission peaks at 1.06 eV. Of that relaxation, 0.15 eV is the correction for the cell's size, mostly for the ions' polarisation beyond it. The motion and its forces are only those within the cell. An atom moves by 1.5 Å or more, so that distance is too long if a like site lies nearer. By the forces that set off that motion, the phonons' mean energy is 19 meV, and so the Huang–Rhys factor is 39. That makes the band 0.29 eV wide at half its height in the cold, and 0.48 eV at 300 K. The two states' parabolas cross 0.37 eV up, which is the classical barrier to capture without light. Any error in HSE06's gap passes into these energies. One pair of parabolas doesn't describe so long a move, so the phonons' energy, the Huang–Rhys factor and the barrier can't be trusted. In our tests in GaN, this method's emission peaks were 0.15 to 0.9 eV too low.", "The spin isn't settled, since with two unpaired electrons the charge of +1 lies only about 0.05 eV higher than with none; and with one unpaired electron the charge of 0 lies only about 0.11 eV higher than with three.", "The energy at a charge of −1 turns on whether one of its orbitals shifts with a band edge from r²SCAN to HSE06, so neither that nor its levels are settled. Whether a charge more negative than 0 is stable isn't known, since that turns on an energy that this method can't give.", "These numbers aren't settled, and are only for information. With the Fermi level at the valence-band top, the formation energy came out at 9.62 eV at a charge of −1.", "O₂ is taken as no richer than at 1000 K and 1 bar, and all else is at 0 K. With the Fermi level less than 0.34 eV above the valence-band top its energy is below zero, so it would form until it had pushed the Fermi level back.", "Each charge's spin was chosen at a k-point that splits degenerate levels, and in PBEsol unless another came close there, so a higher one may be the true one. Only its likeliest places were calculated, so a lower one may have been missed. Only the nearest neighbours are listed, so longer bonds may be left out. Where Y has a partly filled d shell, its levels are less sure, since r²SCAN misplaces such a shell. HSE06 often makes so wide a gap too narrow, by a few tenths of an eV or, in the widest, by over 2 eV, so levels may lie further from one edge or both than is given, and one just inside the true gap may be missed. The edges' error also passes into the formation energies of charged states, and of those with a shallow or localised carrier.", "At some charges this defect may be lower with a carrier that traps itself beside it, since such a trap wasn't sought at every charge. So the values that this is likeliest to change aren't given, and the others are for the structures that were found."]}, "run_times": {"this_property": ["Our DFT code, r²SCAN single point (20 atoms, 24 k-points): 11 s on 4 vCPUs (AMD EPYC).", "Our DFT code, HSE06 single point with band energies (20 atoms, 24 k-points, bands at 1 k-point): 1.8 min on 16 vCPUs (AMD EPYC).", "Our DFT code, r²SCAN single point with band energies (20 atoms, 54 k-points, bands at 4 k-points): 18 s on 4 vCPUs (AMD EPYC).", "Our DFT code, r²SCAN DFPT Γ-point phonons, permittivity and Born charges with their ground state (20 atoms, 24 k-points, further k-points of its own for the field's response): 55 s on 16 vCPUs (AMD EPYC).", "pydefect, finite-size charge corrections, 20 runs: 2 to 3 s each on 4 vCPUs (AMD EPYC), summing to 52 s.", "Our DFT code, r²SCAN single point, 6 runs (1 k-point): from 19 s (61 atoms, charged cell) to 68 s (61 atoms, spin-polarised, charged cell) on 4 vCPUs (Intel Xeon), summing to 3.6 min.", "Its runs, timed or not, include those on the perfect crystal, and any on an element, but not those behind its hull of competing phases."]}}